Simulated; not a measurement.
{"formula": "Li2TlPS4", "space_group": "I-42m", "property": "spin–orbit splittings at the band edges", "method": {"name": "r²SCAN with spin–orbit coupling", "program": "dft", "known_error": "In our tests on 11 semiconductors with no atom heavier than tellurium, r²SCAN's split-off energies were typically 5% under the measured ones (in Carrier and Wei, arXiv:cond-mat/0403409), while its gaps are usually too narrow, and its spin splittings have had only one test against measurement (Sakano et al., arXiv:1205.3005)."}, "notes": ["The bands, and so the gap, were made self-consistent with spin–orbit coupling, with no atom moved.", "Coordinates of k are in the reciprocal axes of the conventional cell.", "The remaining notes are on the crystal's structure and ground state.", "The gap in r²SCAN is typically 20 to 30% too narrow, by our tests."], "values": {"r²SCAN_gap_without_the_coupling_eV": 2.33, "r²SCAN_gap_with_the_coupling_eV": 2.33, "valence_top_at": "zone-boundary point k = (0.5, 0, 0.5)", "conduction_bottom_at": "zone-boundary point k = (0, 0, 1)", "valence_spin_splitting_meV": 0, "valence_spin_splitting_coefficient_α_eV_Å": "under 0.05", "conduction_spin_splitting_meV": 0, "conduction_spin_splitting_coefficient_α_eV_Å": "under 0.05"}, "structure": {"cell": {"a": 6.539, "c": 8.142}, "sites": [["Li", "4d", 0, 0.5, 0.25], ["Tl", "2a", 0, 0, 0], ["P", "2b", 0, 0, 0.5], ["S", "8i", 0.1825, 0.1825, 0.3564]], "relaxed_in": "r²SCAN", "starting_structure": "a calculated one from the Alexandria database"}, "ground_state": {"method": "r²SCAN", "program": "dft", "energy_above_hull_meV_per_atom": 6, "magnetic_order": "none"}, "notes_on_the_results": {"notes": ["Without the coupling, neither edge is a threefold level that lies clear of the other bands, so no split-off energy is given.", "Spins at the valence edge: the band's two branches lie within 1 meV of each other. Near the zone-boundary point k = (0.5, 0, 0.5) they have no splitting that is linear in k, or one with a coefficient under 0.05 eV Å. The fit gives about 0.032, which is too small to be resolved here.", "Spins at the conduction edge: the band's two branches lie within 1 meV of each other. Near the zone-boundary point k = (0, 0, 1) they have no splitting that is linear in k, or one with a coefficient under 0.05 eV Å. The fit gives about 0.024, which is too small to be resolved here."]}, "run_times": {"this_property": ["r²SCAN+SOC single point with band energies (8 atoms, 75 k-points, with a search for the band edges over many further k-points): 9 s on 16 vCPUs (AMD EPYC)."]}}